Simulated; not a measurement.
{"formula": "Fe3Al2Si3", "space_group": "P-1", "property": "orbital make-up of the electronic states", "method": {"name": "r²SCAN, with Löwdin's projections of the states", "program": "our DFT code", "known_error": "In our tests on 61 crystals, our DFT code and VASP agreed within 0.05 eV on a centre and 1 point on a share nine times in ten, but another choice of orbitals often changes a share by 10 to 60% of itself, and typically moves a centre by 0.1 eV, or by 0.3 for an early metal's d and 0.7 for a metal's p."}, "notes": ["Our DFT code projects the states on free atoms' orbitals, made orthogonal by Löwdin's method, and our own script averages over energy, so counts and shares are approximate.", "A shell's centre is the mean energy of the middle 80% of its filled states, over all its element's atoms, and its marks are the means around their 10% and 90% points. Its count includes its share of the bonds, so a formally empty shell has one too.", "Energies are from the valence-band top, and states are counted down to −12 eV, or −17 for Al 3p and Si 3p. A shell may have gaps between its marks, so its centre is a mean and needn't be a level. Weight in a distant band can pull a mark far out, and the centre too.", "The shares of the highest filled and the lowest empty state are means over any states that are degenerate with them. Those within 0.3 eV can differ, since a flatter band nearby can outweigh that state.", "The rest of the states lies in shells that aren't named, such as most elements' outer s, or in no orbital, as between the atoms. Most metals' empty p shells aren't projected on, so their neighbours' counts and shares take in part of that weight.", "The remaining notes are on the crystal's structure and ground state.", "In an intermetallic compound, boride, carbide or silicide of a transition metal, the gap in r²SCAN can be too wide as well as too narrow."], "values": {"filled_shells": {"Fe 3d": {"electrons_per_atom": 7.2, "centre_eV": -2.07, "lower_mark_eV": -4.5, "upper_mark_eV": -0.8}, "Al 3p": {"electrons_per_atom": 2.1, "centre_eV": -4.89, "lower_mark_eV": -10.4, "upper_mark_eV": -1.4}, "Si 3p": {"electrons_per_atom": 2.8, "centre_eV": -4.75, "lower_mark_eV": -9.2, "upper_mark_eV": -1.9}}, "shares_within_0.3_eV_of_the_valence_band_top_percent": {"Fe 3d": 64, "Si 3p": 16, "Al 3p": 10, "the rest": 10}, "shares_within_0.3_eV_of_the_conduction_band_bottom_percent": {"Fe 3d": 82, "Si 3p": 10, "Al 3p": 4, "the rest": 4}, "shares_of_the_highest_filled_state_percent": {"Fe 3d": 48, "Si 3p": 24, "Al 3p": 13, "the rest": 14}, "shares_of_the_lowest_empty_state_percent": {"Fe 3d": 85, "Si 3p": 10, "Al 3p": 2, "the rest": 3}}, "structure": {"cell": {"a": 4.561, "b": 6.27, "c": 7.392, "alpha": 101.85, "beta": 106.78, "gamma": 100.58}, "sites": [["Fe", "2i", 0.0393, 0.2914, 0.4143], ["Fe", "2i", 0.1345, 0.3181, 0.0569], ["Fe", "2i", 0.3645, 0.028, 0.2328], ["Al", "2i", 0.0503, 0.6443, 0.272], ["Al", "2i", 0.4135, 0.6749, 0.0512], ["Si", "2i", 0.1802, 0.9771, 0.8876], ["Si", "2i", 0.2752, 0.0411, 0.5322], ["Si", "2i", 0.4582, 0.587, 0.6521]], "relaxed_in": "r²SCAN", "starting_structure": "a measured one from the Crystallography Open Database"}, "ground_state": {"method": "r²SCAN", "program": "our DFT code", "energy_above_hull_meV_per_atom": 0, "magnetic_order": "none"}, "run_times": {"this_property": ["Our DFT code, r²SCAN single point with density of states (16 atoms, 175 k-points, 1,040-point k-mesh for the density of states): 92 s on 16 vCPUs (Intel Xeon)."]}}